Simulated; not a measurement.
{"material": "Cmcm HfTe₅(010) on I4/mmm TiAl₃(001)", "family": "joints between two conductors", "design": {"substrate": "TiAl3", "film": "HfTe5", "fit": 1}, "method": "One abrupt interface between two stoichiometric slabs in vacuum, at 0 K, with the film strained to the substrate. Indices are on the axes of each space group's standard setting. Each crystal was relaxed beforehand in r²SCAN+rVV10 in VASP. The learned potential PET-MAD ranked its faces and endings, and with D3 chose the arrangement, and but for magnetic metals and some other magnets set the film's thinning and inner displacements and each slab's far face, which DFT holds as they are. r²SCAN+rVV10 in our DFT code (PAW, 480 eV, dipole correction) relaxed up to 6 Å on each side of the interface, and the same atoms of each slab alone, for up to three pairs of endings. The values are those of the pair with the highest work of separation less the cost of its two cuts, which is the potential's less what the bare slabs gain in DFT.", "check_against_measurements": {"summary": "The works were compared with published values for 30 pairs. The 6 pairs of solid elements, whose values rest on estimated surface energies, were 0.27 J/m² off (root mean square), but the 24 of a metal on a carbide, nitride or boride, mostly measured as liquid drops and then raised by 28% (the median by which the solid metals' calculated surface energies exceed their liquids' measured surface tensions), were 1.3 J/m² too high on average, and their differences hardly beat predicting none (1.15 against 1.26 J/m²). The work functions of 41 faces, nearly all of elements, were 0.31 eV off, and 0.11 eV too low on average. Works between other compounds, and the distance, are unchecked. About a fifth of the library was added after this comparison: most of its magnets, ordered alloys and semimetals, every crystal of over 24 atoms, and those with Pr, Nd or a noble gas.", "properties": {"work of separation": {"bar": "missed, with an error in a change of 1.18 J/m², against a bar of 0.45 and 1.44 for predicting no change", "least_change_taken_as_resolved": "1.45 J/m²"}, "contact potential": {"bar": "missed, with an error in a change of 0.41 eV, against a bar of 0.30 and 0.82 for predicting no change", "least_change_taken_as_resolved": "0.45 eV"}}}, "warnings": ["Nothing tests how far the two crystals would react in time, or whether this interface could be grown. Other faces, endings or oxygen contents can give very different values."], "caution": "Some of these results are doubtful; see the notes after them.", "substrate": {"formula": "TiAl3", "space_group": "I4/mmm", "lattice_lengths_A": [3.816, 3.816, 8.548], "face": "(001)", "cells_in_the_ending": 1, "outer_planes_before_relaxing": "TiAl, Al₂ at 2.1 Å", "on_the_relaxed_bare_face": "each element's outermost atom lies at a depth of 0.0 Å for Al and 0.1 Å for Ti", "bare_work_function_eV": 4.34}, "film": {"formula": "HfTe5", "space_group": "Cmcm", "lattice_lengths_A": [3.994, 14.745, 13.71], "face": "(010)", "cells_in_the_ending": 1, "outer_planes_before_relaxing": "Te₂, HfTe at 1.5 Å, Te₂ at 2.1 Å", "on_the_relaxed_bare_face": "each element's outermost atom lies at a depth of 0.0 Å for Te and 1.7 Å for Hf", "note": "The lattice lengths are the unstrained crystal's, and the bare levels the strained film's.", "bare_work_function_eV": 4.48}, "fit": "3 cells of HfTe₅(010) on 11 of TiAl₃(001), with [100] along [130], in 160.1 Å² and 204 atoms; the film is strained by +1.2% and −3.7% in the plane and +0.7% along its normal", "values": {"work_of_separation_J_per_m2": 1.2, "shortest_distance_across_A": 2.54, "contact_potential_eV": 0.14}, "standard_errors": {}, "definitions": {"work_of_separation_J_per_m2": "The energy to part the interface into two relaxed slabs, with the film still strained.", "shortest_distance_across_A": "The shortest distance between an atom of the substrate and one of the film.", "contact_potential_eV": "The film's work function less the substrate's, on the bare faces that join."}, "search": ["the learned potential PET-MAD, with D3's dispersion, relaxed 32 placings of 2 pairs of endings, and has a work of separation of 1.30 J/m² for this one", "TiAl₃ ends, before relaxing and in one cell of its face, in TiAl, Al₂ at 2.1 Å", "HfTe₅ ends, before relaxing and in one cell of its face, in Te₂, HfTe at 1.5 Å, Te₂ at 2.1 Å"], "other_endings": ["in the same DFT with TiAl₃ ending in Al₂, TiAl at 2.1 Å, which ranks 0.57 J/m² behind: contact potential +0.25 eV and work of separation 0.59 J/m², with a bare work function of 4.23 eV for TiAl₃ and Te–Al nearest across (its joined cell's furthest atom, of Te, moved 1.43 Å; less sure, for a rearranged joined cell and the start of a reaction or of mixing)"], "bonding": "shortest distance across 2.54 Å (Te–Al, the film's atom first); contacts within 1.17 times their covalent radii and 0.7 Å of both atoms' shortest: Te–Al 4.4 per nm² at 2.54–3.00 Å, Te–Ti 9.4 per nm² at 2.63–3.46 Å", "structure": {"cell_A": [[3.816, 11.447, 0.0], [-11.447, 7.631, 0.0], [0.0, 0.0, 38.4]], "symbols": "Al Al Ti Al Al Al Ti Al Al Al Ti Al Al Al Ti Al Al Al Ti Al Al Al Ti Al Al Al Ti Al Al Al Ti Al Al Al Ti Al Al Al Ti Al Al Al Ti Al Al Al Ti Al Al Al Ti Al Al Al Ti Al Al Al Ti Al Al Al Ti Al Al Al Ti Al Al Al Ti Al Al Al Ti Al Al Al Ti Al Al Al Ti Al Al Al Ti Al Al Al Ti Al Al Al Ti Al Al Al Ti Al Al Al Ti Al Al Al Ti Al Al Al Ti Al Al Al Ti Al Al Al Ti Al Al Al Ti Al Al Al Ti Al Al Al Ti Al Te Te Te Hf Te Te Te Te Hf Te Te Te Te Te Te Hf Te Te Te Te Hf Te Te Te Te Te Te Hf Te Te Te Te Hf Te Te Te Te Te Te Hf Te Te Te Te Hf Te Te Te Te Te Te Hf Te Te Te Te Hf Te Te Te Te Te Te Hf Te Te Te Te Hf Te Te Te", "substrate_atoms": 132, "positions_from_the_learned_potential_A": [[-5.73, 11.45, 6.53], [-3.82, 9.54, 6.53], [-3.81, 11.45, 8.57], [-5.72, 9.54, 8.63], [-3.82, 9.54, 10.72], [-5.72, 11.45, 10.72], [-5.73, 9.53, 12.81], [-3.8, 11.44, 12.77], [-5.72, 11.39, 14.84], [-3.79, 9.52, 14.85], [-7.63, 7.72, 17.08], [-5.65, 9.56, 16.86], [-5.73, 15.26, 6.53], [-3.82, 13.36, 6.53], [-3.81, 15.26, 8.57], [-5.72, 13.35, 8.63], [-3.82, 13.35, 10.72], [-5.72, 15.26, 10.72], [-5.73, 13.36, 12.82], [-3.82, 15.28, 12.81], [-5.73, 15.31, 14.92], [-3.77, 13.36, 14.84], [-7.55, 11.49, 17.08], [-5.68, 13.32, 16.56], [-9.54, 7.63, 6.53], [-7.63, 5.72, 6.53], [-7.63, 7.63, 8.57], [-5.72, 17.17, 8.63], [-7.63, 5.72, 10.72], [-9.54, 7.63, 10.72], [-5.74, 17.18, 12.85], [-7.65, 7.63, 12.83], [-9.57, 7.67, 14.99], [-7.65, 5.75, 14.96], [-7.57, 15.21, 17.13], [-5.8, 17.21, 16.95], [-1.91, 7.63, 6.53], [0.0, 5.72, 6.53], [0.0, 7.63, 8.57], [-1.91, 5.72, 8.63], [-0.0, 5.72, 10.72], [-1.91, 7.63, 10.72], [-1.89, 5.72, 12.85], [0.01, 7.62, 12.86], [-1.89, 7.6, 14.97], [0.0, 5.72, 15.05], [-3.91, 3.79, 17.13], [-1.92, 5.7, 17.13], [-1.91, 11.45, 6.53], [0.0, 9.54, 6.53], [0.0, 11.45, 8.57], [-1.91, 9.54, 8.63], [-0.0, 9.54, 10.72], [-1.91, 11.45, 10.72], [-1.88, 9.53, 12.82], [0.02, 11.45, 12.83], [-1.89, 11.42, 14.88], [0.03, 9.53, 14.98], [-3.82, 7.61, 17.02], [-1.96, 9.55, 16.92], [-5.73, 3.82, 6.53], [0.0, 13.36, 6.53], [-3.81, 3.81, 8.57], [-1.91, 13.35, 8.63], [-0.0, 13.35, 10.72], [-1.91, 15.26, 10.72], [-1.89, 13.37, 12.83], [-3.8, 3.83, 12.84], [-5.73, 3.84, 14.96], [0.03, 13.37, 14.96], [-3.81, 11.45, 16.93], [-1.93, 13.3, 16.87], [-5.73, 7.63, 6.53], [-3.82, 5.72, 6.53], [-3.81, 7.63, 8.57], [-5.72, 5.72, 8.63], [-3.82, 5.72, 10.72], [-5.72, 7.63, 10.72], [-5.73, 5.73, 12.84], [-3.8, 7.62, 12.81], [-5.72, 7.64, 14.91], [-3.79, 5.72, 14.96], [-3.83, 15.27, 17.2], [-5.74, 5.79, 16.96], [-9.54, 11.45, 6.53], [-7.63, 9.54, 6.53], [-7.63, 11.45, 8.57], [-9.54, 9.54, 8.63], [-7.63, 9.54, 10.72], [-9.54, 11.45, 10.72], [-9.56, 9.54, 12.86], [-7.65, 11.44, 12.82], [-9.56, 11.45, 15.03], [-7.66, 9.55, 14.96], [3.77, 11.46, 17.25], [-9.56, 9.58, 17.12], [1.91, 7.63, 6.53], [-7.63, 13.36, 6.53], [-7.63, 15.26, 8.57], [1.91, 5.72, 8.63], [-7.63, 13.35, 10.72], [1.91, 7.63, 10.72], [1.9, 5.72, 12.86], [-7.65, 15.26, 12.82], [1.9, 7.63, 15.02], [-7.69, 13.35, 14.93], [0.01, 3.82, 17.31], [1.9, 5.72, 17.11], [1.91, 11.45, 6.53], [-7.63, 17.17, 6.53], [-7.63, 19.08, 8.57], [1.91, 9.54, 8.63], [-7.63, 17.17, 10.72], [1.91, 11.45, 10.72], [1.91, 9.54, 12.85], [-0.02, 0.01, 12.85], [1.92, 11.46, 15.01], [-7.66, 17.18, 14.97], [-0.02, 7.68, 17.19], [1.95, 9.53, 17.06], [-1.91, 3.82, 6.53], [0.0, 1.91, 6.53], [0.0, 3.81, 8.57], [-1.91, 1.91, 8.63], [-0.0, 1.91, 10.72], [-1.91, 3.82, 10.72], [-1.9, 1.92, 12.86], [-0.0, 3.82, 12.88], [-1.9, 3.82, 15.04], [-0.03, 1.92, 15.05], [-0.0, 11.44, 17.05], [-1.93, 1.95, 17.15], [0.83, 9.85, 31.86], [-7.99, 16.63, 31.87], [-6.12, 5.6, 30.46], [2.79, 11.33, 30.2], [-5.3, 15.82, 29.81], [-4.37, 3.03, 29.8], [-10.12, 6.83, 28.6], [0.44, 12.02, 28.59], [-2.94, 15.14, 28.23], [2.14, 9.43, 27.97], [-2.26, 12.82, 26.57], [-4.89, 13.64, 26.58], [1.46, 11.75, 24.44], [-7.36, 18.55, 24.45], [-2.74, 15.02, 23.28], [2.22, 9.41, 22.8], [-5.86, 13.84, 22.72], [-0.96, 12.12, 22.12], [-6.77, 16.31, 21.47], [-0.23, 9.72, 19.1], [-3.49, 13.23, 21.17], [1.75, 7.45, 20.61], [-1.8, 14.79, 19.36], [-7.89, 5.98, 19.12], [-1.71, 2.22, 31.86], [-10.53, 9.0, 31.87], [-4.85, 9.42, 30.46], [0.25, 3.7, 30.2], [-7.85, 8.19, 29.81], [-3.1, 6.85, 29.8], [-8.85, 10.65, 28.6], [-2.1, 4.39, 28.59], [-5.48, 7.51, 28.23], [-0.4, 1.8, 27.97], [-4.8, 5.19, 26.57], [-7.43, 6.01, 26.58], [-1.08, 4.12, 24.44], [-9.9, 10.92, 24.45], [-5.35, 7.37, 23.39], [-0.37, 1.78, 22.76], [-8.39, 6.24, 22.83], [-3.54, 4.75, 22.4], [-9.38, 8.61, 21.46], [-2.68, 2.31, 21.09], [-6.05, 5.57, 21.32], [3.03, 11.24, 20.44], [-4.35, 7.13, 19.58], [-7.19, 9.69, 19.08], [-0.44, 6.04, 31.86], [-9.26, 12.82, 31.87], [-3.58, 13.23, 30.46], [1.52, 7.52, 30.2], [-6.57, 12.01, 29.81], [-1.83, 10.66, 29.8], [-7.57, 14.47, 28.6], [-0.83, 8.2, 28.59], [-4.21, 11.33, 28.23], [0.87, 5.61, 27.97], [-3.53, 9.01, 26.57], [-6.16, 9.83, 26.58], [0.19, 7.93, 24.44], [-8.63, 14.74, 24.45], [-3.99, 11.26, 23.27], [0.91, 5.6, 22.79], [-7.24, 10.09, 22.77], [-2.23, 8.8, 22.34], [-8.13, 12.49, 21.37], [-1.38, 6.34, 21.17], [-4.9, 9.31, 21.34], [0.36, 3.64, 20.36], [-3.52, 10.95, 19.5], [-5.79, 14.01, 19.02]], "relaxed_positions_A": [[-5.73, 11.45, 6.53], [-3.82, 9.54, 6.53], [-3.81, 11.45, 8.57], [-5.72, 9.54, 8.63], [-3.82, 9.54, 10.72], [-5.72, 11.45, 10.72], [-5.73, 9.53, 12.83], [-3.81, 11.44, 12.79], [-5.73, 11.38, 14.84], [-3.79, 9.54, 14.89], [-7.65, 7.66, 17.15], [-5.66, 9.55, 16.91], [-5.73, 15.26, 6.53], [-3.82, 13.36, 6.53], [-3.81, 15.26, 8.57], [-5.72, 13.35, 8.63], [-3.82, 13.35, 10.72], [-5.72, 15.26, 10.72], [-5.74, 13.37, 12.83], [-3.81, 15.29, 12.81], [-5.74, 15.37, 14.86], [-3.76, 13.38, 14.83], [-7.51, 11.56, 17.16], [-5.72, 13.39, 16.38], [-9.54, 7.63, 6.53], [-7.63, 5.72, 6.53], [-7.63, 7.63, 8.57], [-5.72, 17.17, 8.63], [-7.63, 5.72, 10.72], [-9.54, 7.63, 10.72], [-5.74, 17.19, 12.85], [-7.65, 7.64, 12.85], [-9.57, 7.66, 15.01], [-7.65, 5.75, 14.98], [-7.59, 15.18, 17.17], [-5.83, 17.18, 16.99], [-1.91, 7.63, 6.53], [0.0, 5.72, 6.53], [0.0, 7.63, 8.57], [-1.91, 5.72, 8.63], [-0.0, 5.72, 10.72], [-1.91, 7.63, 10.72], [-1.9, 5.72, 12.86], [0.0, 7.63, 12.86], [-1.89, 7.62, 14.97], [-0.01, 5.72, 15.03], [-3.88, 3.78, 17.16], [-1.91, 5.66, 17.17], [-1.91, 11.45, 6.53], [0.0, 9.54, 6.53], [0.0, 11.45, 8.57], [-1.91, 9.54, 8.63], [-0.0, 9.54, 10.72], [-1.91, 11.45, 10.72], [-1.9, 9.54, 12.83], [0.01, 11.45, 12.84], [-1.9, 11.44, 14.91], [0.02, 9.55, 15.0], [-3.78, 7.6, 17.07], [-1.97, 9.6, 16.96], [-5.73, 3.82, 6.53], [0.0, 13.36, 6.53], [-3.81, 3.81, 8.57], [-1.91, 13.35, 8.63], [-0.0, 13.35, 10.72], [-1.91, 15.26, 10.72], [-1.9, 13.37, 12.83], [-3.81, 3.82, 12.85], [-5.72, 3.84, 14.96], [0.03, 13.37, 14.96], [-3.9, 11.56, 17.02], [-1.93, 13.33, 16.87], [-5.73, 7.63, 6.53], [-3.82, 5.72, 6.53], [-3.81, 7.63, 8.57], [-5.72, 5.72, 8.63], [-3.82, 5.72, 10.72], [-5.72, 7.63, 10.72], [-5.72, 5.73, 12.85], [-3.81, 7.62, 12.83], [-5.71, 7.64, 14.95], [-3.78, 5.71, 14.97], [-3.87, 15.23, 17.21], [-5.72, 5.75, 16.95], [-9.54, 11.45, 6.53], [-7.63, 9.54, 6.53], [-7.63, 11.45, 8.57], [-9.54, 9.54, 8.63], [-7.63, 9.54, 10.72], [-9.54, 11.45, 10.72], [-9.55, 9.54, 12.86], [-7.66, 11.44, 12.83], [-9.56, 11.44, 15.04], [-7.67, 9.54, 15.0], [3.78, 11.46, 17.22], [-9.55, 9.58, 17.2], [1.91, 7.63, 6.53], [-7.63, 13.36, 6.53], [-7.63, 15.26, 8.57], [1.91, 5.72, 8.63], [-7.63, 13.35, 10.72], [1.91, 7.63, 10.72], [1.89, 5.72, 12.85], [-7.66, 15.28, 12.82], [1.89, 7.64, 15.02], [-7.74, 13.36, 14.89], [0.01, 3.81, 17.3], [1.87, 5.73, 17.12], [1.91, 11.45, 6.53], [-7.63, 17.17, 6.53], [-7.63, 19.08, 8.57], [1.91, 9.54, 8.63], [-7.63, 17.17, 10.72], [1.91, 11.45, 10.72], [1.9, 9.55, 12.85], [-0.01, 0.01, 12.86], [1.91, 11.46, 15.01], [-7.68, 17.18, 14.97], [-0.06, 7.66, 17.17], [1.95, 9.52, 17.17], [-1.91, 3.82, 6.53], [0.0, 1.91, 6.53], [0.0, 3.81, 8.57], [-1.91, 1.91, 8.63], [-0.0, 1.91, 10.72], [-1.91, 3.82, 10.72], [-1.9, 1.91, 12.85], [0.0, 3.81, 12.87], [-1.9, 3.81, 15.02], [-0.01, 1.92, 15.05], [0.01, 11.49, 17.06], [-1.9, 1.95, 17.19], [0.86, 9.82, 31.98], [-7.96, 16.61, 31.99], [-6.09, 5.57, 30.58], [2.82, 11.3, 30.32], [-5.27, 15.79, 29.93], [-4.34, 3.0, 29.92], [-10.09, 6.81, 28.71], [0.47, 11.99, 28.71], [-2.91, 15.11, 28.35], [2.17, 9.4, 28.09], [-2.23, 12.79, 26.69], [-4.86, 13.62, 26.69], [1.5, 11.72, 24.56], [-7.32, 18.52, 24.57], [-2.7, 14.98, 23.31], [2.25, 9.38, 22.93], [-5.75, 13.83, 22.73], [-0.85, 12.04, 22.12], [-6.78, 16.24, 21.49], [-0.19, 9.69, 19.06], [-3.37, 13.12, 21.23], [1.78, 7.45, 20.73], [-1.77, 14.77, 19.37], [-7.97, 5.89, 19.18], [-1.68, 2.19, 31.98], [-10.5, 8.97, 31.99], [-4.82, 9.39, 30.58], [0.28, 3.67, 30.32], [-7.81, 8.16, 29.93], [-3.07, 6.82, 29.92], [-8.81, 10.62, 28.71], [-2.07, 4.36, 28.71], [-5.45, 7.48, 28.35], [-0.37, 1.77, 28.09], [-4.77, 5.16, 26.69], [-7.4, 5.98, 26.69], [-1.05, 4.09, 24.56], [-9.87, 10.89, 24.57], [-5.39, 7.34, 23.45], [-0.34, 1.75, 22.91], [-8.39, 6.21, 22.87], [-3.55, 4.74, 22.45], [-9.4, 8.58, 21.52], [-2.6, 2.34, 21.18], [-6.05, 5.56, 21.34], [3.03, 11.19, 20.59], [-4.39, 7.15, 19.6], [-7.24, 9.67, 19.12], [-0.41, 6.01, 31.98], [-9.23, 12.79, 31.99], [-3.55, 13.2, 30.58], [1.55, 7.49, 30.32], [-6.54, 11.98, 29.93], [-1.8, 10.63, 29.92], [-7.54, 14.44, 28.71], [-0.8, 8.18, 28.71], [-4.18, 11.3, 28.35], [0.9, 5.58, 28.09], [-3.5, 8.98, 26.69], [-6.13, 9.8, 26.69], [0.22, 7.9, 24.56], [-8.6, 14.71, 24.57], [-3.89, 11.23, 23.37], [0.94, 5.56, 22.91], [-7.19, 10.06, 22.83], [-2.19, 8.69, 22.42], [-8.1, 12.44, 21.49], [-1.32, 6.28, 21.21], [-4.83, 9.31, 21.45], [0.43, 3.62, 20.47], [-3.45, 10.85, 19.56], [-5.74, 13.61, 18.92]], "largest_force_eV_per_A": 0.053}, "notes_on_the_results": {"warnings": ["HfTe₅ has few states at its Fermi level, which its faces, strain or doping can therefore move, and it's calculated without spin–orbit coupling.", "The joined cell has rearranged, moving an atom of Te in HfTe₅ by 2.3 Å, and another search could end elsewhere.", "The crystals have begun to react or mix, and the values include that. These atoms have lost at least half of their shortest bonds to their own crystal, and are bonded to the other: 1 Te of HfTe₅ (from Te to Ti) and 1 Te of HfTe₅ (from Hf to Al)."]}, "run_times": ["structure search with the learned potential PET-MAD and D3 (204 atoms): 660 s on 16 vCPUs (AMD EPYC).", "r²SCAN+rVV10 relaxation of a slab in our DFT code, 5 runs (72 to 204 atoms): 55 to 733 s each on 16 vCPUs (AMD EPYC, Intel Xeon).", "r²SCAN+rVV10 single point of a slab in our DFT code, 2 runs (204 atoms): 451 to 994 s each on 60 vCPUs (AMD EPYC).", "r²SCAN+rVV10 single point of a slab in our DFT code, 3 runs (72 to 132 atoms): 57 to 313 s each on 16 vCPUs (AMD EPYC, Intel Xeon)."]}